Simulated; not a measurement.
{"formula": "Co2HfAl", "space_group": "Fm-3m", "property": "surface energy and work function", "of": {"face": "(1 1 1)", "terminations": ["Hf, with Co at 0.87 Å beneath it as cut", "Co, with Al at 0.87 Å beneath it as cut"]}, "method": {"name": "r²SCAN on a slab", "program": "dft", "known_error": "In our r²SCAN tests on four faces of Fe and Ni, work functions were 0.25 to 1.0 eV too low, and Fe's mean surface energy matched measurement; other magnets' are untested."}, "notes": ["The slab was started in the crystal's magnetic order, and no other was tried at the face.", "The surface stress is rough: in our test on one face of a metal, it went from 0.8 to 1.9 N/m with the mesh and the thickness.", "The moments are sizes, for each element's outermost atoms, however deep those lie. Each is within a sphere whose radius is about 0.4 of its atom's shortest bond, so a change in that bond at the face changes the value by that alone.", "The slab's two sides differ, so its energy and stress are their means, and any pair of numbers is in the order of the terminations.", "The slab is bare and stoichiometric. A learned potential (PET-OMat) chose its cut and starting positions, from which r²SCAN relaxed it, with its middle held. A reconstruction may have been missed, and no other thickness was tried.", "The values leave out spin–orbit coupling.", "The remaining notes are on the crystal's structure and ground state.", "r²SCAN can give a metal moments that are too large, or that the real one lacks, and can choose the wrong order."], "caution": "The crystal's structure or ground state is in some doubt; see the notes after the results.", "values": {"mean_surface_energy_J_per_m2": 2.71, "work_function_eV": [2.9, 3.76], "mean_tensile_surface_stress_averaged_over_directions_N_per_m": 3.2, "outer_atoms_move_out_from_slab_middle_A": [{"Hf": -0.07}, {"Co": -0.16}], "moment_within_spheres_of_topmost_atoms_μB": [{"Co": 0.96}, {"Co": 1.67}], "their_moment_within_spheres_in_the_crystal_μB": [{"Co": 1.17}, {"Co": 1.17}]}, "structure": {"cell": {"a": 6.029}, "sites": [["Co", "8c", 0.25, 0.25, 0.25], ["Hf", "4a", 0, 0, 0], ["Al", "4b", 0.5, 0.5, 0.5]], "relaxed_in": "r²SCAN", "starting_structure": "a calculated one from the Materials Project", "slab": {"atoms": 24, "thickness_A": 10.4, "surface_cell": {"a": 4.31, "b": 7.31, "gamma": 90.0}}}, "ground_state": {"method": "r²SCAN", "program": "dft", "energy_above_hull_meV_per_atom": 0, "magnetic_order": "antiferromagnetic"}, "notes_on_the_results": {"notes": ["The cut breaks 25.4 Co–Hf (2.61 Å), 19.1 Co–Co (2.95 to 3.05 Å), 19.1 Hf–Al (2.95 to 3.05 Å) and 12.7 Co–Al (2.61 Å) bonds per nm², for the two new faces together.", "Another cut of this face gives 2.76 J/m², as the mean of its two sides.", "Another cut of this face gives 2.87 J/m².", "The remaining notes are on the crystal's structure and ground state.", "In its magnetic order, a distortion strains the crystal by up to 2.1%, which is averaged out in the structure that is given."]}, "run_times": {"this_property": ["The learned potential PET-OMat, first guess at the structure, which DFT may not use (8 atoms): 8 s on 4 vCPUs (Intel Xeon).", "The learned potential PET-OMat, screening and relaxations of candidate slabs, 3 runs (at most 96 atoms): from 27 s (1 face) to 77 s (8 faces) on 16 vCPUs, summing to 2.3 min.", "r²SCAN relaxation in a fixed cell, 6 runs (spin-polarised, cell with vacuum): from 60 s (24 atoms, 63 k-points, 4 steps) to 3.7 min (48 atoms, 27 k-points, 6 steps) on 16 vCPUs, summing to 9.9 min.", "r²SCAN single point, 8 runs (spin-polarised): from 12 s (8 atoms, 1,859 k-points) to 3.0 min (48 atoms, 52 k-points, cell with vacuum) on 16 vCPUs, summing to 11 min.", "r²SCAN single point, 3 runs (spin-polarised): from 1.7 min (8 atoms, 2,080 k-points) to 3.3 min (8 atoms, 1,976 k-points) on 4 vCPUs (Intel Xeon), summing to 6.8 min.", "Together these used 6.7 vCPU-hours.", "These runs were for 6 cuts of its faces together."]}}